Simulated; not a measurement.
{"stack_from_the_bottom_up": "Mo(110) | about 3 Cl atoms per nm² | Mo(110)", "subject": "The electrical resistance and the adhesion of a join that holds foreign atoms, such as an etch, a precursor or the air leaves, as at the floor of a via in a chip's wiring.", "series": ["Conductors on both sides of about 3 Cl atoms per nm² (what changes is the conductor)", "Cl between two crystals of Mo(110) (what changes is its amount)", "About 3 foreign atoms per nm² between two crystals of Mo(110) (what changes is their element)"], "method": {"structure": "Plane-wave PAW r²SCAN in our DFT code, at 0 K, with a smooth cutoff centred on 450 eV and no spin–orbit coupling. The slab has 80 atoms and 56 Å², with vacuum beyond it and a dipole correction. Its crystals share one plane lattice, at which each bulk was relaxed along the normal. Each lead's outer planes keep that bulk's spacing, and the upper ones move as one block. The rest was relaxed with 14 k-points in the plane and 0.2 eV of Gaussian smearing, without spin.", "search": "The learned potentials PET-MAD-XS and PET-MAD proposed forms, in 900 relaxations and short anneals. Those varied each crystal's translation and twin, the foreign atoms' places, and the number of each lead's atoms at its face (by whole formula units), which come from or go to its bulk. 4 of 4 independent searches ended within 0.01 J/m² of PET-MAD's lowest. r²SCAN relaxed 11 forms, and the lowest that kept both leads' crystals whole is given, whose start PET-MAD had put 0.17 J/m² over its own. The faces, their orientation and the repeat were chosen, and the foreign atoms were kept at the join and from forming a gas's molecules, so their loss wasn't tried.", "resistance": "Landauer transmission at zero bias between two semi-infinite perfect crystals, from plane-wave PAW DFT in our DFT code, in r²SCAN, PBEsol and LAK (the meta-GGA of Lebeda, Aschebrock and Kümmel), all on one structure. The junction's potential comes from a slab of 160 atoms, with about 15 Å or more of each crystal, k-points that span 38 Å or more, a Gaussian smearing of 0.1 eV and no search for lower electronic states. Each crystal's potential comes from a bulk run of its own. The plane waves fade out smoothly around 450 eV in r²SCAN, 390 eV in PBEsol and 570 eV in LAK. The conductance per area, G, is averaged over the electrons' energies at 300 K, with the atoms at rest, and is summed over 100 inequivalent k-points in r²SCAN, on a fixed mesh of 14×14. With G₁ and G₂ the perfect crystals' ballistic conductances, the specific resistance is 1/G − (1/G₁ + 1/G₂)/2, a formula that takes the arriving electrons' directions to be randomised. 1 fΩ m² is 10⁻¹⁵ Ω m².", "adhesion": "The work of separation is the least that was found for a cut at the join, with the foreign atoms free to take any place on either face, so a fast crack may need more. The leads' atoms only relax after each such move, though that can rebuild a face. None comes from or goes to the bulk on parting, so the faces keep any vacancies of the join. The potentials relaxed 692 partings, and r²SCAN their best 6. Those came from two independent searches, whose works agreed within 0.01 J/m². They tried other places for the foreign atoms only in cuts that ran among them or within about a plane of the nearest, though then from any depth, and only relaxed the other cuts. Each half keeps the stack's plane lattice, and was shaken and relaxed by r²SCAN, with no other search for reconstructions. The energies are single points with 32 k-points and 0.15 eV of smearing, extrapolated to none, each with a search for lower electronic states, which tries other magnetic orders in r²SCAN only. PBEsol and RPBE use r²SCAN's structures, scaled evenly to their own mean volume of the two leads."}, "checks_and_errors": {"resistance": "This method missed its lab check. On sharp joins of 27 pairs of elemental metals, the main method differed from the resistances measured in cold, mostly sputtered multilayers by a factor of 1.8 on average, with 16 too high, and several off by over threefold. A magnet counted by a quarter of the sum of its two spins' resistances. Without the 4 pairs that mix most in those samples the mean factor was 1.6. Where two pairs' measurements differ by over 75%, it ordered them rightly 83% of the time. Through a layer of h-BN it was many orders of magnitude under the one measurement, whose transferred sheet may not have been in clean contact. We found no usable measurement for a conducting liner, a residue or a compound's join. As a second code, SIESTA with TBtrans repeated 88 of our smaller junctions in PBEsol, on the same structures and by the same formula. Of those, 53 had a liner or residue, and 81 were drawn at random. It gave no result on 2 more. It hadn't finished 2 more. Our DFT code's whole resistance differed from SIESTA's by a median 1.9%, and by at most 17%.", "adhesion": "Works of adhesion missed our lab check, on 12 similar pairs, nearly all with Cu. Clean cells at 0 K differed from the measurements, most of which were made hot, by 99% of their size on average (10 too high).", "our_tests_of_these_stacks": "In 12 stacks, longer leads with refined k-points moved the resistance by under 4%, but by 9% through graphene. In eight, denser k-points moved the work by under 1%. The structure is far less sure. Nearly tied forms have differed twofold in resistance. In ten such joins a repeat of 1.6 to 2 times the area, with nearly the same amount, changed the resistance by a median 11% and by up to 33%. It changed the work by a median 11% and by up to 43%, except that the weakest join's doubled. Those changes include any misses of the searches. In 12 drawn at random, a search of twice the effort from another seed ended over 0.01 J/m² lower twice and higher twice, by up to 0.09 J/m² (about 4% of a typical work). ", "limits": "A join with foreign atoms is in the lowest form that was found with the conductors' faces free to rearrange, and not as a process would leave it. Leads of one conductor are aligned or twinned, so their clean join has no ordinary grain boundary and little or no resistance, whereas two conductors' has its own. The repeat is too small for wide islands. Semilocal functionals can make an oxide or a halide conduct too well."}, "layers_in_r²SCAN": {"lower Mo": {"crystal": "bcc", "surface_cells": 8, "principal_strains_in_the_plane_percent": [0.0, 0.0], "strain_along_the_normal_percent": 0.0}, "Cl": {"atoms": {"Cl": 2}, "atoms_per_nm2": 3.6, "range_of_their_heights_A": 0.47}, "upper Mo": {"crystal": "bcc", "surface_cells": 8, "principal_strains_in_the_plane_percent": [0.0, 0.0], "strain_along_the_normal_percent": 0.0, "least_angle_between_its_closest_rows_and_those_of_the_crystal_below_deg": 0}, "the_conductor's_atoms_at_the_join_beyond_two_perfect_faces": -2}, "resistance": {"by_method": {"r²SCAN": {"specific_resistance_fOhm_m2": 0.645, "conductance_per_fOhm_m2": 0.6629, "perfect_crystal's_ballistic_conductance_per_fOhm_m2": 1.16, "percent_of_channels_reflected": 42.7, "change_in_the_resistance_on_every_other_k_point_percent": 2.5}, "PBEsol": {"specific_resistance_fOhm_m2": 0.606, "conductance_per_fOhm_m2": 0.6926, "perfect_crystal's_ballistic_conductance_per_fOhm_m2": 1.19, "percent_of_channels_reflected": 42.0, "change_in_the_resistance_on_every_other_k_point_percent": 2.1}, "LAK": {"specific_resistance_fOhm_m2": 0.696, "conductance_per_fOhm_m2": 0.6285, "perfect_crystal's_ballistic_conductance_per_fOhm_m2": 1.12, "percent_of_channels_reflected": 43.7, "change_in_the_resistance_on_every_other_k_point_percent": 1.4}}, "range_across_methods_as_percent_of_their_mean": 13.8, "what_it_adds_to_a_via_of_10_by_10_nm_in_r²SCAN_ohm": 6.45}, "adhesion": {"the weakest cut": {"work_of_separation_J_m2": {"r²SCAN": 3.19, "PBEsol": 3.64, "RPBE": 2.52}, "Cl_atoms_on_each_half": {"lower": 0, "upper": 2}, "outer_layers_of_each_relaxed_half_ending_at_its_face": {"lower": "8 Mo / 8 Mo", "upper": "8 Mo / 6 Mo / 2 Cl"}, "work_functions_of_the_parted_faces_in_r²SCAN_eV": {"lower half": 4.63, "upper half": 4.55}}}, "other_low_forms": [{"r²SCAN_energy_over_the_given_form_J_m2": 0.017, "r²SCAN_specific_resistance_fOhm_m2": 0.613}, {"r²SCAN_energy_over_the_given_form_J_m2": 0.051, "the_conductor's_atoms_at_the_join_beyond_two_perfect_faces": -1, "r²SCAN_specific_resistance_fOhm_m2": 0.445}], "with_copper_for_comparison": {"Cu(111) | about 3 Cl atoms per nm² | Cu(111)": {"specific_resistance_fOhm_m2": {"r²SCAN": 0.393, "PBEsol": 0.374, "LAK": 0.411}, "work_of_separation_J_m2": {"r²SCAN": 1.85, "PBEsol": 2.05, "RPBE": 1.1}}}, "bonds_and_charges_in_r²SCAN": {"Cl": {"its_atoms": {"Cl": {"atoms": 2, "mean_bader_charge_e": -0.78}}, "their_neighbours": {"Cl-Cl": {"shortest_A": 2.78}, "Cl-Mo": {"shortest_A": 2.41, "within_2.96_A": {"for_each_atom": 4.5, "mean_A": 2.47}}}, "the_leads'_atoms_within_its_range_of_heights": {"Mo": {"atoms": 2, "mean_bader_charge_e": 0.15}}, "the_leads'_atoms_that_it_touches_beyond_that_range": {"Mo": {"atoms": 7, "mean_bader_charge_e": 0.08}}}, "the leads' deeper relaxed planes": {"lower Mo": {"Mo": {"atoms": 12, "mean_bader_charge_e": 0.04}}, "upper Mo": {"Mo": {"atoms": 16, "mean_bader_charge_e": 0.02}}}, "net_bader_charge_e_per_nm2": {"Cl": -2.8}}, "notes": ["From the bottom up, the repeat's layers of atoms around the Cl are 8 Mo / 8 Mo / 6 Mo + 2 Cl / 8 Mo, with 2.2, 2.2 and 2.3 Å between their mean heights. The plane there that the fewest bonds between the leads' atoms cross has 72% as many as in the lower crystal, counting a bond as fading from 2.81 to 3.14 Å."], "structure": {"about": "The relaxed slab. Its first 16 atoms and its next 16 are perfect crystal, which the lower and the upper lead continue.", "cell_A": [[7.7178, 0.0, 0.0], [2.5726, 7.2764, 0.0], [0.0, 0.0, 34.0]], "atoms_A": [["Mo", 5.145, 3.638, 8.728], ["Mo", 5.145, 6.367, 8.728], ["Mo", 2.573, 1.819, 8.728], ["Mo", 2.573, 4.548, 8.728], ["Mo", 0.0, 0.0, 8.728], ["Mo", 7.718, 2.729, 8.728], ["Mo", 7.718, 5.457, 8.728], ["Mo", 5.145, 0.91, 8.728], ["Mo", 6.432, 4.548, 6.5], ["Mo", 3.859, 0.0, 6.5], ["Mo", 3.859, 2.729, 6.5], ["Mo", 3.859, 5.457, 6.5], ["Mo", 1.286, 0.91, 6.5], ["Mo", 1.286, 3.638, 6.5], ["Mo", 9.004, 6.367, 6.5], ["Mo", 6.432, 1.819, 6.5], ["Mo", 8.979, 6.367, 24.385], ["Mo", 8.979, 3.638, 24.385], ["Mo", 1.262, 0.91, 24.385], ["Mo", 3.834, 5.458, 24.385], ["Mo", 3.834, 2.729, 24.385], ["Mo", 3.834, 0.0, 24.385], ["Mo", 6.407, 4.548, 24.385], ["Mo", 6.407, 1.819, 24.385], ["Mo", 7.693, 0.0, 26.612], ["Mo", 2.548, 4.548, 26.612], ["Mo", 2.548, 1.819, 26.612], ["Mo", 5.12, 6.367, 26.612], ["Mo", 5.12, 3.638, 26.612], ["Mo", 5.12, 0.91, 26.612], ["Mo", 7.693, 5.458, 26.612], ["Mo", 7.693, 2.729, 26.612], ["Mo", 1.315, 3.69, 15.476], ["Mo", 8.874, 6.28, 15.453], ["Mo", 7.721, 2.779, 17.738], ["Mo", 6.394, 4.565, 15.48], ["Mo", 6.381, 7.241, 15.486], ["Mo", 3.806, 2.689, 15.487], ["Mo", 3.886, 5.467, 15.453], ["Mo", 2.57, 1.826, 13.186], ["Mo", 2.584, 4.536, 13.198], ["Mo", 2.612, 7.212, 13.135], ["Mo", 7.763, 2.769, 13.139], ["Mo", 7.714, 5.467, 13.185], ["Mo", 5.127, 0.887, 13.194], ["Mo", 5.118, 3.679, 13.144], ["Mo", 5.189, 6.374, 13.168], ["Mo", 3.848, 2.719, 10.964], ["Mo", 3.854, 5.453, 10.952], ["Mo", 1.287, 0.905, 10.953], ["Mo", 1.288, 3.642, 10.955], ["Mo", 9.005, 6.366, 10.958], ["Mo", 6.428, 1.812, 10.949], ["Mo", 6.426, 4.543, 10.955], ["Mo", 3.86, -0.004, 10.949], ["Mo", 5.121, 3.637, 17.742], ["Mo", 5.102, 0.907, 17.712], ["Mo", 7.695, 5.453, 17.71], ["Mo", 10.257, 7.264, 17.739], ["Mo", 2.566, 4.554, 17.696], ["Mo", 2.563, 1.823, 17.699], ["Mo", 5.156, 6.368, 17.723], ["Mo", 6.402, 4.55, 19.936], ["Mo", 6.407, 1.814, 19.925], ["Mo", 8.986, 6.36, 19.938], ["Mo", 8.967, 3.634, 19.909], ["Mo", 1.265, 0.899, 19.929], ["Mo", 3.836, 5.454, 19.927], ["Mo", 3.818, 2.724, 19.925], ["Mo", 3.85, 0.008, 19.917], ["Mo", 7.696, 5.457, 22.151], ["Mo", 7.693, 2.725, 22.157], ["Mo", 7.699, 0.003, 22.158], ["Mo", 2.552, 4.547, 22.16], ["Mo", 2.55, 1.821, 22.145], ["Mo", 5.122, 6.367, 22.166], ["Mo", 5.124, 3.64, 22.16], ["Mo", 5.124, 0.913, 22.152], ["Cl", 0.581, 0.5, 15.458], ["Cl", 6.166, 2.214, 14.984]]}, "run_times": ["r²SCAN relaxation of a bulk crystal, in our DFT code (1 atoms): 4 s on 8 vCPUs (AMD EPYC).", "r²SCAN relaxation of the bulk crystals on their common plane lattice, in our DFT code (1 atoms): 9 s on 16 vCPUs (AMD EPYC).", "search for the stack's forms with the learned potentials PET-MAD-XS and PET-MAD, 4 runs (81 atoms): 691 to 816 s each on 16 vCPUs (AMD EPYC, Intel Xeon).", "r²SCAN relaxation of the stack, in our DFT code, 11 runs (79 to 81 atoms): 235 to 588 s each on 16 vCPUs (AMD EPYC, Intel Xeon).", "r²SCAN single point of a strained bulk crystal, in our DFT code (1 atoms): 15 s on 16 vCPUs (AMD EPYC).", "r²SCAN single point, in our DFT code, 5 runs (32 to 81 atoms): 370 to 2,721 s each on 16 vCPUs (AMD EPYC, Intel Xeon).", "search for the weakest cut with the learned potentials PET-MAD-XS and PET-MAD, 2 runs (80 atoms): 114 to 118 s each on 16 vCPUs (AMD EPYC).", "r²SCAN relaxation of one of the parted halves, in our DFT code, 12 runs (32 to 48 atoms): 45 to 457 s each on 16 vCPUs (AMD EPYC, Intel Xeon).", "PBEsol relaxation of a bulk crystal, in our DFT code (1 atoms): 6 s on 8 vCPUs (AMD EPYC).", "PBEsol single point, in our DFT code, 3 runs (32 to 80 atoms): 162 to 787 s each on 16 vCPUs (AMD EPYC, Intel Xeon).", "RPBE relaxation of a bulk crystal, in our DFT code (1 atoms): 6 s on 8 vCPUs (AMD EPYC).", "RPBE single point, in our DFT code, 3 runs (32 to 80 atoms): 171 to 943 s each on 16 vCPUs (AMD EPYC, Intel Xeon).", "r²SCAN transmission in our DFT code, 3 runs (160 to 161 atoms): 67 to 83 s each on one H100.", "PBEsol transmission in our DFT code (160 atoms): 75 s on one H100.", "LAK transmission in our DFT code (160 atoms): 94 s on one H100."]}